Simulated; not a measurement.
{"formula": "ZnAlON", "space_group": "Pca2_1", "property": "elastic stiffness", "method": {"name": "r²SCAN, from the stresses under strains of about 1% with the atoms relaxed, at 0 K", "program": "dft", "known_error": "In our tests of r²SCAN on semiconductors and insulators without moments, the bulk modulus was typically 6% from the measured one (167 crystals), and the shear modulus 4%, mostly too high (57)."}, "notes": ["The constants are the independent ones, in Voigt's notation, with x along a and y in the plane of a and b.", "The first three moduli are a polycrystal's, as Hill's means of Reuss's and Voigt's bounds, and they give the sound speeds and the Debye temperature. The hydrostatic bulk modulus is a single crystal's, in the limit of zero pressure. The minimum conductivity is Cahill's estimate of what vibrations alone would carry in the same solid fully disordered, at high temperature, and isn't the crystal's.", "An elastically stable crystal can still have unstable vibrations.", "The remaining notes are on the crystal's structure and ground state.", "The gap in r²SCAN is typically 20 to 30% too narrow, by our tests."], "structure": {"cell": {"a": 5.477, "b": 6.311, "c": 5.097}, "sites": [["Zn", "4a", 0.0759, 0.1397, 0], ["Al", "4a", 0.0864, 0.6173, 0.0008], ["O", "4a", 0.0664, 0.1388, 0.4019], ["N", "4a", 0.0964, 0.6099, 0.3679]], "relaxed_in": "r²SCAN", "starting_structure": "a calculated one from the Open Quantum Materials Database"}, "values": {"bulk_modulus_GPa": 177, "shear_modulus_GPa": 82.1, "young_modulus_GPa": 213, "poisson_ratio": 0.3, "elastically_stable": true, "elastic_constants_GPa": {"C11": 307, "C12": 127, "C13": 102, "C22": 303, "C23": 103, "C33": 315, "C44": 68.0, "C55": 78.1, "C66": 72.7}, "density_g_per_cm3": 4.61, "hydrostatic_bulk_modulus_GPa": 177, "bulk_modulus_bounds_GPa": [177, 177], "shear_modulus_bounds_GPa": [81.0, 83.2], "universal_anisotropy_index": 0.14, "bulk_over_shear_modulus": 2.15, "young_moduli_along_x_y_z_GPa": [241, 237, 266], "linear_compressibilities_along_x_y_z_per_TPa": [1.83, 1.86, 1.97], "longitudinal_sound_speed_km_per_s": 7.88, "transverse_sound_speed_km_per_s": 4.22, "mean_sound_speed_km_per_s": 4.71, "debye_temperature_K": 630, "minimum_lattice_thermal_conductivity_W_per_m_K": 1.8}, "ground_state": {"method": "r²SCAN", "program": "dft", "energy_above_hull_meV_per_atom": 9, "magnetic_order": "none"}, "notes_on_the_results": {"notes": ["The remaining notes are on the crystal's structure and ground state.", "The crystal lies 9 meV per atom above another structure of this formula, one from OQMD in space group Pmc2_1."]}, "run_times": {"this_property": ["r²SCAN relaxation in a fixed cell for the elastic constants, 6 runs (16 atoms, 120 k-points): from 14 s (4 steps) to 23 s (5 steps) on 16 vCPUs (AMD EPYC), summing to 1.8 min."]}}